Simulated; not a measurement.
{"formula": "ScTiIr", "space_group": "Pnma", "property": "Mössbauer parameters", "of": {"nucleus": "193Ir"}, "method": {"name": "r²SCAN", "program": "dft", "known_error": "These runs use's own PAW data, which differ from the ground state's."}, "notes": ["Spin–orbit coupling is left out, which can move the gradients at and beside Ir. In our tests it moved some heavy elements' by next to nothing, and Bi's in Bi₂Se₃ by over half."], "structure": {"cell": {"a": 6.509, "b": 4.304, "c": 7.775}, "sites": [["Sc", "4c", 0.0128, 0.25, 0.1822], ["Ti", "4c", 0.1458, 0.25, 0.573], ["Ir", "4c", 0.267, 0.25, 0.9051]], "relaxed_in": "r²SCAN", "starting_structure": "a guess, made by putting other elements into another crystal's structure, and relaxing or resizing it with learned potentials"}, "values": {"sites": {"Ir": {"isomer_shift_mm_per_s": 2.74, "quadrupole_splitting_mm_per_s": 4.54, "Vzz_1e21_V_per_m2": 28.8, "asymmetry": 0.36, "Vzz_axis": "towards a neighbouring Ti"}}}, "ground_state": {"method": "r²SCAN", "program": "dft", "energy_above_hull_meV_per_atom": 0, "magnetic_order": "none"}, "notes_on_the_results": {"notes": ["The parameters are for atoms at rest. Velocities are for the γ ray of 73 keV. The splitting has the sign of eQVzz, for the ground level's tabulated quadrupole moment Q of +751 mb (Stone, IAEA, INDC(NDS)-0833, 2021).", "By Löwdin's projections in the DFT code, Ir's d orbitals hold 8.08 electrons, and dxy + dx²−y² − (dxz + dyz)/2 − dz² is −0.01, with z along the axis of Vzz. These counts move charge from anions to cations, so they compare only between sites with like neighbours, and to about 0.03 electron. A positive imbalance makes Vzz more positive, but uneven p orbitals, which aren't counted, often outweigh it.", "The isomer shift is against Ir metal, from the density at the nucleus by a straight line that is fitted to the measured shifts of 7 sites. So few sites make the known error itself unsure, and five of them are complex ions, which we calculated in salts of our own choice."]}, "run_times": {"this_property": ["r²SCAN single point with electric field gradients (12 atoms, 840 k-points): 85 s on 4 vCPUs (Intel Xeon).", "r²SCAN single point with electric field gradients on a coarser k-mesh as a check (12 atoms, 420 k-points): 40 s on 4 vCPUs (Intel Xeon).", "r²SCAN single point (12 atoms, 420 k-points): 14 s on 16 vCPUs (AMD EPYC).", "Together these used 12 vCPU-minutes."]}}